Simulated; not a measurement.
{"formula": "Y2Zn16Al", "space_group": "R3m", "property": "orbital make-up of the electronic states", "method": {"name": "r²SCAN, with Löwdin's projections of the states", "program": "our DFT code", "known_error": "In our tests on 61 crystals, our DFT code and VASP agreed within 0.05 eV on a centre and 1 point on a share nine times in ten, but another choice of orbitals often changes a share by 10 to 60% of itself, and typically moves a centre by 0.1 eV, or by 0.3 for an early metal's d and 0.7 for a metal's p."}, "notes": ["Our DFT code projects the states on free atoms' orbitals, made orthogonal by Löwdin's method, and our own script averages over energy, so counts and shares are approximate.", "A shell's centre is the mean energy of the middle 80% of its filled states, over all its element's atoms, and its marks are the means around their 10% and 90% points. Its count includes its share of the bonds, so a formally empty shell has one too.", "In our tests against measurement (in arXiv:1505.05245 and arXiv:2007.11150), r²SCAN put the d states of Zn and Cd 1.6 to 3.2 eV too high.", "Energies are from the Fermi level, and states are counted down to −17 eV. A shell may have gaps between its marks, so its centre is a mean and needn't be a level. Weight in a distant band can pull a mark far out, and the centre too.", "Densities of states are of both spins, and are converged to about 5%, except beside narrow peaks and in dips. Those at the Fermi level are averaged over about 0.1 eV, so beside a steep edge they take in its tail.", "The d shell of Y is wide enough to take in part of the neighbours' states, so its weight in the filled states and at the Fermi level can be too high."], "caution": "Some of these results are doubtful; see the notes after them.", "values": {"filled_shells": {"Y 4d": {"electrons_per_atom": 3.0, "centre_eV": -2.25, "lower_mark_eV": -6.8, "upper_mark_eV": -0.5}, "Zn 3d": {"electrons_per_atom": 10.0, "centre_eV": -7.94, "lower_mark_eV": -8.7, "upper_mark_eV": -7.4}, "Al 3p": {"electrons_per_atom": 3.5, "centre_eV": -3.84, "lower_mark_eV": -8.7, "upper_mark_eV": -0.9}}, "states_at_the_fermi_level_per_eV_per_atom": 0.18, "mean_states_per_eV_per_atom_in_ranges_from_the_fermi_level": {"−1.5 to 0 eV": 0.29, "−0.3 to 0 eV": 0.18, "0 to 0.3 eV": 0.19, "0 to 1.5 eV": 0.23}, "shares_at_the_fermi_level_percent": {"Y 4d": 31, "Al 3p": 5, "Zn 3d": 2, "the rest": 61}, "states_at_the_fermi_level_per_eV_per_atom_of_its_element": {"Y 4d": 0.52, "Zn 3d": 0.005, "Al 3p": 0.18}}, "structure": {"cell": {"a": 8.877, "c": 12.961}, "sites": [["Y", "3a", 0, 0, 0], ["Y", "3a", 0, 0, 0.329], ["Zn", "3a", 0, 0, 0.5631], ["Zn", "9b", 0.1621, 0.8379, 0.1515], ["Zn", "9b", 0.1654, 0.8346, 0.4978], ["Zn", "9b", 0.1711, 0.8289, 0.8446], ["Zn", "18c", 0.0362, 0.3695, 0.331], ["Al", "3a", 0, 0, 0.7613]], "relaxed_in": "r²SCAN", "starting_structure": "a calculated one from the Alexandria database"}, "ground_state": {"method": "r²SCAN", "program": "our DFT code", "energy_above_hull_meV_per_atom": 0, "magnetic_order": "none"}, "notes_on_the_results": {"notes": ["Within 1.5 eV of the Fermi level the density of states, per eV and atom and averaged over about 0.1 eV, is highest (0.44) at the upper end of that range. Within 1.5 eV of the Fermi level it is lowest (0.16) at +0.40 eV.", "The rest of the states lies in shells that aren't named, such as most elements' outer s, or in no orbital, as between the atoms. At the Fermi level it is so large that the named shells are a poor description. Most metals' empty p shells aren't projected on, so their neighbours' counts and shares take in part of that weight."]}, "run_times": {"this_property": ["Our DFT code, r²SCAN single point with density of states (19 atoms, 6×6×6 k-mesh, 10×10×10 k-mesh for the density of states): 60 s on 16 vCPUs (AMD EPYC)."]}}